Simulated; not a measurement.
{"formula": "K3Ta2S11", "space_group": "C2/c", "property": "effective masses", "method": {"name": "r²SCAN+rVV10 without spin–orbit coupling or phonons, as the bare bands' conductivity masses, averaged over each edge's carriers at 300 K", "program": "The DFT code and BoltzTraP2 26.3.1"}, "notes": ["A carrier's mass is the harmonic mean over directions.", "The distance to the next band is the least at one k-point, among the states within 0.1 eV of the edge.", "A density-of-states mass gives the effective density of states at 300 K, and can lie under the conductivity mass where a band isn't parabolic.", "Coordinates of k are in the reciprocal axes of the conventional cell.", "The remaining notes are on the crystal's structure and ground state.", "The gap in r²SCAN+rVV10 is typically 20 to 30% too narrow, by our tests."], "caution": "Some of these results are doubtful; see the notes after them.", "values": {"electron_mass_mₑ": 5.9, "electron_masses_by_direction_mₑ": {"at 6° from a": 4.0, "along b": 5.6, "at 6° from the normal to the ab plane": 13}, "electron_density_of_states_mass_mₑ": 5.8, "effective_density_of_conduction_states_at_300_K_per_cm3": 3.5e+20, "conduction_bottom_at": "zone-boundary point k = (0.5, 0.5, 0)", "distance_to_the_next_conduction_band_eV": 0.0, "hole_mass_mₑ": 23, "hole_masses_by_direction_mₑ": {"at 3° from c": 14, "along b": 29, "at 3° from the normal to the bc plane": 40}, "hole_density_of_states_mass_mₑ": 8.6, "effective_density_of_valence_states_at_300_K_per_cm3": 6.3e+20, "valence_top_at": "zone-boundary point k = (1, 0, 0)", "distance_to_the_next_valence_band_eV": 0.0}, "structure": {"cell": {"a": 35.525, "b": 7.815, "c": 12.102, "beta": 100.4}, "sites": [["K", "8f", 0.0326, 0.1757, 0.094], ["K", "8f", 0.1174, 0.2751, 0.8296], ["K", "8f", 0.2092, 0.3466, 0.2569], ["Ta", "8f", 0.0824, 0.2021, 0.4272], ["Ta", "8f", 0.1775, 0.2151, 0.5812], ["S", "8f", 0.038, 0.4413, 0.4282], ["S", "8f", 0.0452, 0.0155, 0.8519], ["S", "8f", 0.0498, 0.3039, 0.5785], ["S", "8f", 0.1054, 0.3282, 0.269], ["S", "8f", 0.1188, 0.044, 0.5969], ["S", "8f", 0.132, 0.4527, 0.5517], ["S", "8f", 0.1405, 0.1387, 0.3543], ["S", "8f", 0.1641, 0.0952, 0.0547], ["S", "8f", 0.1838, 0.4933, 0.497], ["S", "8f", 0.2031, 0.2386, 0.7625], ["S", "8f", 0.2343, 0.1361, 0.5017]], "relaxed_in": "r²SCAN+rVV10", "starting_structure": "a measured one from the Crystallography Open Database"}, "ground_state": {"method": "r²SCAN+rVV10", "program": "dft", "energy_above_hull_meV_per_atom": 1, "magnetic_order": "none"}, "notes_on_the_results": {"notes": ["A check of the slopes at some points suggests that the interpolation makes the electrons about 8% too heavy."], "on_the_method": {"known_error": "We have no test on bands as narrow as its electrons' and holes', whose masses depend strongly on the functional, and whose real carriers often hop as small polarons."}}, "run_times": {"this_property": ["r²SCAN+rVV10 single point with band energies, 7 runs (64 atoms, 6 k-points): from 13 s (bands at 1 k-point) to 5.8 min (bands at 320 k-points) on 16 vCPUs, summing to 19 min.", "BoltzTraP2, band interpolation and Boltzmann transport (64 atoms, 18 bands, 427 irreducible k-points): 8 s on 4 vCPUs (AMD EPYC).", "Together these used 5.1 vCPU-hours."]}}